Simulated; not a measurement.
{"formula": "La3ScZn4", "space_group": "P4/mmm", "property": "magnetic ground state among collinear orders", "method": {"name": "r²SCAN", "program": "our DFT code", "known_error": "On metals with no moment on V to Ni or in an f shell in our tests, it told rightly whether a magnet has a net moment or is an antiferromagnet in 4 of 7, gave moments to 7 of 18 that have no magnetic order, and made weak magnets' moments several times too large. Its competing phases and elements may have used any of our builds. Put on one zero, their energies agreed within 0.13 meV per atom in nine of ten, but about one magnetic run in fifty ended in another state."}, "notes": ["The moments are spins alone, and a site's is that within a sphere whose radius is about 0.4 of its atom's shortest bond.", "A label such as La2 counts that element's sites, in the structure's order.", "The polarisation is averaged over about 0.1 eV."], "caution": "Some of these results are doubtful; see the notes after them.", "structure": {"cell": {"a": 3.599, "c": 14.976}, "sites": [["La", "1a", 0, 0, 0], ["La", "2g", 0, 0, 0.2647], ["Sc", "1b", 0, 0, 0.5], ["Zn", "2h", 0.5, 0.5, 0.1311], ["Zn", "2h", 0.5, 0.5, 0.4059]], "relaxed_in": "r²SCAN", "starting_structure": "a calculated one from the Alexandria database"}, "values": {"magnetic_order": "ferromagnetic", "kind_of_order_is_decided_in_this_method": false, "net_moment_μB_per_formula_unit": 0.69, "magnetisation_T": 0.042, "site_moments_μB": {"La2": 0.14, "Sc": 0.07}, "spin_polarisation_at_fermi_level_percent": 5, "list_of_orders": [{"order": "parallel spins", "energy_meV_per_magnetic_atom": 0}, {"order": "no moments", "energy_meV_per_magnetic_atom": 1.0}]}, "ground_state": {"method": "r²SCAN", "program": "our DFT code", "energy_above_hull_meV_per_atom": 33}, "repeats": [{"of": "relaxation and ground state", "report": ["VASP relaxed La₃ScZn₄ again in r²SCAN, from our DFT code's structure but with its own starting spins, with VASP's own PAW files and energies of the elements. Our DFT code's values are in brackets.", "It has space group P4/mmm, with a = 3.597 Å (3.599 Å), c = 14.952 Å (14.976 Å), and no atom shifted by more than 0.016 Å within the cell.", "Formation energy: −0.319 eV per atom (−0.315).", "Volume: 24.19 Å³ per atom (24.25).", "Gap: 0.00 eV (0.00).", "Net moment: 0.49 μB per formula unit (0.69).", "Largest site moment: 0.11 μB (0.14).", "Magnetism: undecided, since the lowest states are too close to rank with confidence. One has no moments, and the results here are for another, which is ferromagnetic, with a net moment of 0.49 μB per formula unit (μ₀M = 0.029 T). The moments within atomic spheres, whose radii are about 0.4 of each atom's shortest bond and so grow with it, are La1 −0.05, La2 0.11, Sc 0.07 μB. DFT often gives a metal weak moments that the real one lacks, so these may not be real.", "This is the lowest state found from seven collinear starts. On the structure relaxed from parallel spins, rougher runs with fewer k-points give the states these energies in meV per magnetic atom: parallel, 0; no moments, +1.6. With the full k-points, and relaxed only where that promised a gain, the best other state lies 1.1 meV per magnetic atom higher. The atoms that count as magnetic here are 2/3 of the La and all of the Sc."], "run_times": {"this_calculation": ["VASP, r²SCAN single point, 9 runs (8 atoms): from 8.8 min to 72 min (both of those: 196 k-points, spin-polarised, light settings) on 4 vCPUs (AMD EPYC), summing to 3.1 h.", "VASP, r²SCAN single point, 4 runs (spin-polarised): from 10 min to 50 min (both of those: 8 atoms, 256 k-points) on 16 vCPUs (AMD EPYC), summing to 87 min.", "The learned potential PET-OMat, finite-difference Hessian to precondition DFT's relaxation (8 atoms): 9 s on 4 vCPUs (AMD EPYC).", "VASP, r²SCAN relaxation (8 atoms, 98 k-points, spin-polarised, 4 steps): 1.8 h on 16 vCPUs (AMD EPYC).", "VASP, r²SCAN single point with band energies (8 atoms, 256 k-points, bands at 77 k-points, spin-polarised): 21 min on 16 vCPUs (AMD EPYC).", "Together these used 70 vCPU-hours."]}}], "notes_on_the_results": {"notes": ["By their coarse meshes of k-points, the list's energies can be several meV off.", "The magnetic order is undecided, since the lowest states are too close to rank with confidence. One of them has no moments, and the values are for another. DFT often gives a metal weak moments that the real one lacks, so this one's may not be real.", "This is the lowest state found from seven collinear starts. The list's distances and energies, per magnetic atom, are from rougher runs with fewer k-points, on the structure relaxed from parallel spins. With the two compared states relaxed and with the full k-points, the best other state lies 0.3 meV per magnetic atom higher. The atoms that count as magnetic here are 2/3 of the La and all of the Sc."]}}